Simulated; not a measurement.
{"material": "amorphous SiO₂/largely crystalline HfO₂ with an oxide layer of 75% Mo and 25% V", "family": "dipole layers between amorphous silica and largely crystalline hafnia", "design": {"dopant": "V", "codopant": "Mo", "share": 75}, "added_cations_1e14_per_cm2": {"Mo": 5.44, "V": 1.81}, "method": "Learned potentials made this structure. NEP89 quenched the two films, and PET-MAD relaxed them, and then, with every mass set to 25 u, melted the middle of the stack at 5000 K, held it at 3200 K for 4.5 ps, cooled it to 1400 K in 9 ps and then to 100 K, and relaxed it. r²SCAN at 500 eV (PAW, Γ point, dipole correction) then relaxed it for up to 12 steps, towards 0.12 eV/Å. Atoms tagged 0 stayed where the potentials put them, and those tagged 2 moved as one body. The undoped stacks' and crystalline oxides' values were calculated beforehand in the DFT code, with the same PAW files. A threshold shift is the vacuum step of a blank, which is the same stack with a layer of HfO₂, less this stack's.", "check_against_measurements": "This method missed its check: for six elements, differences between mean shifts were 0.32 V off, where 0.25 was allowed and predicting no change gives 0.44. That supports a large change's direction, and not its size. The other quantities are unchecked. No measured shift was compared for Mo. No measured shift was compared for V.", "limits": "There is no silicon channel, gate metal or fixed charge, and the layer was put at the interface by hand. The potentials have no explicit long-range electrostatics. PET-MAD's energies favour large dipoles more than r²SCAN's do, so it probably exaggerates differences between layers. The slab's free faces can set its gap. The melt's height is fixed by an assumed volume for each oxide, which the added thickness mostly repeats.", "note": "This is one small glass. Its step scatters from glass to glass by 0.6 to 1.2 V, depending on the layer, so only the mean of many is a prediction. A state's shares are as the DFT code divides it among the atoms, and another division would give other shares.", "zero_of_the_shifts": "The blank only adds HfO₂ to HfO₂, which should shift nothing, yet its vacuum step lies 0.26 ± 0.05 V from that of the stack with no layer, for an unknown cause. So the zero of these shifts is unsure by about that much, and those from the blank were mostly more negative than the measured ones. This layer's mean shift is negative from the blank and positive from the stack with no layer, so the calculation doesn't show which way it moves a threshold.", "threshold_shift_of_all_cells_V": {"mean": -0.216, "standard_error": 0.086, "cells": 121, "mean_from_the_stack_with_no_layer": 0.033}, "r2SCAN": {"vacuum_step_hafnia_less_silica_eV": -0.494, "slab_gap_eV": 1.82, "highest_filled_state_shares": {"Si": 0.0, "O": 0.93, "Hf": 0.06, "Mo": 0.01, "V": 0.0}, "lowest_empty_state_shares": {"Si": 0.01, "O": 0.38, "Hf": 0.0, "Mo": 0.55, "V": 0.06}, "threshold_shift_V": -0.986, "largest_force_left_eV_per_angstrom": 0.285, "dopants": {"Mo": {"effective_coordination_number": 4.0, "oxygen_bond_angstrom": 1.797, "share_of_its_oxygens_on_Si": 0.15, "share_of_its_oxygens_on_Hf": 0.46}, "V": {"effective_coordination_number": 3.63, "oxygen_bond_angstrom": 1.692, "share_of_its_oxygens_on_Si": 0.29, "share_of_its_oxygens_on_Hf": 0.43}}, "Si_O_Si_bridges": 45, "oxygens_on_one_Si": 6, "O_O_bonds": 0}, "structure_from_the_learned_potentials": {"cell_angstrom": [10.5, 10.5, 31.0], "elements": "Si O Si O O O O O O Si O O Si O O O Si O O O Si O O O Si O O O O O Si O Si Si Si Si Si Si O O O O O Si Si O O O Si O O Si O Si Si O O Si O Si O O O O Si O O O O O Si O O Hf O O O O O O O O Hf Hf O Hf O O Hf O O O O O O O O O Hf Hf Hf Hf Hf Hf Hf O Hf O O O O O Hf Hf Hf Hf O O O Hf O O O Hf O O O Hf O O O O O Hf Hf O O O O Hf O Hf O O O O O O O Mo O Mo O O Mo O Mo O O O O O O Mo V O O O O O O O V O Mo", "tags": "0010100110000100011111110000010100001110001101101101011001100100011011102112212211121121212121122212121112211112112122112222112222121221121212211111111111111111111111111111111", "positions_angstrom": [[4.132, 8.754, 6.155], [2.688, 8.373, 5.453], [1.379, 9.239, 12.861], [7.721, 10.191, 6.516], [1.953, 6.104, 12.947], [3.812, 10.216, 6.762], [1.936, 1.716, 6.273], [4.193, 2.955, 10.418], [7.887, 9.275, 12.007], [5.612, 3.394, 6.866], [0.353, 2.418, 8.363], [10.269, 0.332, 6.869], [8.254, 7.881, 8.69], [9.268, 2.823, 10.557], [8.756, 3.938, 8.125], [3.432, 5.638, 8.573], [9.342, 2.672, 8.956], [3.934, 0.323, 10.846], [3.244, 1.249, 13.154], [6.742, 3.357, 10.863], [7.536, 7.745, 11.597], [5.341, 5.411, 10.282], [1.04, 2.608, 13.581], [1.421, 6.248, 10.187], [0.407, 1.832, 6.824], [3.043, 1.366, 8.542], [9.001, 9.326, 8.673], [4.945, 4.82, 6.443], [0.233, 7.231, 5.774], [7.887, 6.659, 12.749], [9.237, 6.753, 6.213], [3.632, 7.55, 10.21], [8.638, 3.799, 6.498], [2.546, 6.866, 9.198], [3.883, 5.871, 7.018], [1.753, 7.31, 6.3], [0.969, 6.525, 11.72], [8.055, 2.909, 11.653], [5.599, 10.384, 12.917], [9.83, 2.774, 5.997], [2.514, 5.866, 6.123], [5.71, 3.415, 8.471], [1.918, 2.033, 10.974], [4.036, 10.499, 12.457], [7.04, 8.724, 6.297], [8.42, 3.989, 12.791], [3.032, 9.235, 12.867], [8.46, 1.379, 8.478], [5.479, 3.822, 10.007], [0.878, 0.236, 12.485], [4.424, 7.41, 7.043], [9.009, 5.485, 13.124], [5.634, 8.903, 5.492], [4.823, 6.759, 11.005], [1.772, 1.604, 12.53], [9.16, 6.843, 7.836], [8.917, 5.226, 5.785], [3.277, 1.66, 10.129], [8.236, 7.339, 10.194], [3.354, 1.25, 6.974], [6.888, 8.104, 7.818], [0.821, 8.147, 11.824], [7.098, 3.296, 6.201], [4.581, 2.198, 6.462], [8.854, 0.055, 7.628], [8.007, 10.337, 14.29], [7.734, 1.438, 12.27], [1.863, 7.658, 7.92], [7.4, 3.624, 15.31], [5.975, 7.848, 11.203], [7.238, 0.013, 12.832], [8.114, 7.74, 5.55], [9.081, 1.55, 25.493], [6.766, 1.697, 19.868], [7.921, 5.11, 21.885], [6.272, 1.548, 25.543], [9.082, 5.052, 25.491], [5.337, 1.172, 18.244], [1.342, 3.299, 23.731], [3.837, 8.548, 25.494], [1.794, 10.17, 20.773], [10.458, 5.08, 21.649], [9.322, 6.846, 21.402], [10.376, 10.297, 25.12], [9.588, 5.609, 14.614], [4.049, 3.271, 21.399], [3.832, 1.555, 25.489], [2.712, 3.344, 19.803], [7.709, 1.55, 24.02], [0.49, 7.296, 16.384], [3.873, 6.798, 23.534], [7.668, 2.307, 17.719], [9.088, 8.551, 25.494], [1.478, 4.629, 15.308], [0.236, 6.795, 19.897], [3.829, 5.052, 25.494], [6.271, 5.048, 25.544], [3.867, 3.306, 23.534], [6.646, 5.103, 20.227], [5.126, 6.799, 25.12], [6.695, 8.414, 20.162], [2.461, 5.05, 24.018], [9.332, 3.324, 21.431], [1.324, 5.042, 20.113], [4.085, 6.795, 21.398], [6.592, 3.299, 23.73], [10.379, 6.799, 25.115], [9.958, 3.285, 16.322], [10.42, 8.675, 21.283], [7.889, 1.623, 21.763], [0.18, 3.332, 19.866], [9.118, 3.298, 23.536], [3.854, 2.668, 18.2], [1.215, 1.542, 20.163], [7.709, 5.05, 24.02], [3.754, 10.234, 21.452], [9.121, 10.298, 23.536], [1.022, 5.05, 25.541], [9.251, 9.327, 16.543], [9.229, 10.462, 21.279], [1.022, 1.548, 25.547], [6.278, 8.551, 25.545], [6.595, 10.298, 23.728], [5.121, 3.3, 25.118], [7.939, 6.772, 19.911], [4.265, 5.77, 15.263], [6.597, 6.8, 23.733], [5.129, 10.298, 25.118], [1.345, 10.3, 23.732], [3.872, 10.296, 23.537], [7.53, 10.31, 19.95], [9.122, 6.801, 23.534], [2.891, 1.0, 18.756], [2.464, 8.55, 24.02], [2.458, 1.55, 24.021], [2.739, 1.651, 21.874], [2.706, 4.981, 21.795], [1.348, 6.801, 23.726], [7.876, 3.444, 19.964], [10.372, 3.298, 25.12], [1.028, 5.153, 17.896], [7.714, 8.55, 24.021], [1.029, 8.548, 25.543], [5.44, 6.736, 19.872], [5.235, 8.691, 21.515], [5.311, 3.386, 19.624], [10.466, 1.622, 21.834], [5.131, 1.296, 21.072], [2.634, 6.774, 19.942], [9.669, 9.986, 15.076], [8.954, 5.423, 17.266], [0.115, 5.677, 16.456], [7.986, 8.532, 21.849], [1.168, 8.881, 18.521], [7.912, 3.825, 16.894], [3.638, 3.974, 13.293], [0.963, 2.91, 15.445], [2.184, 2.365, 16.547], [4.493, 6.367, 12.544], [5.243, 4.966, 21.678], [3.765, 4.886, 17.842], [4.785, 3.199, 16.351], [3.723, 9.724, 16.605], [4.343, 10.027, 18.139], [4.868, 4.834, 16.638], [0.005, 0.974, 15.401], [0.493, 8.952, 14.244], [10.111, 0.546, 19.599], [6.473, 4.912, 17.567], [2.743, 8.35, 21.942], [3.577, 9.139, 19.548], [10.116, 5.718, 11.952], [3.474, 5.498, 13.644], [5.845, 9.053, 18.314], [1.472, 8.36, 20.073]]}, "structure_after_r2SCAN": {"cell_angstrom": [10.5, 10.5, 31.0], "elements": "Si O Si O O O O O O Si O O Si O O O Si O O O Si O O O Si O O O O O Si O Si Si Si Si Si Si O O O O O Si Si O O O Si O O Si O Si Si O O Si O Si O O O O Si O O O O O Si O O Hf O O O O O O O O Hf Hf O Hf O O Hf O O O O O O O O O Hf Hf Hf Hf Hf Hf Hf O Hf O O O O O Hf Hf Hf Hf O O O Hf O O O Hf O O O Hf O O O O O Hf Hf O O O O Hf O Hf O O O O O O O Mo O Mo O O Mo O Mo O O O O O O Mo V O O O O O O O V O Mo", "tags": "0010100110000100011111110000010100001110001101101101011001100100011011102112212211121121212121122212121112211112112122112222112222121221121212211111111111111111111111111111111", "positions_angstrom": [[4.132, 8.754, 6.155], [2.688, 8.373, 5.453], [1.324, 9.33, 12.768], [7.721, 10.191, 6.516], [1.836, 6.326, 12.899], [3.812, 10.216, 6.762], [1.936, 1.716, 6.273], [4.082, 3.136, 10.358], [7.772, 9.458, 11.838], [5.612, 3.394, 6.866], [0.353, 2.418, 8.363], [10.269, 0.332, 6.869], [8.254, 7.881, 8.69], [9.202, 2.857, 10.551], [8.756, 3.938, 8.125], [3.432, 5.638, 8.573], [9.342, 2.672, 8.956], [3.953, 0.492, 10.846], [3.12, 1.361, 13.124], [6.639, 3.348, 10.883], [7.424, 7.905, 11.534], [5.423, 5.508, 10.193], [0.822, 2.734, 13.369], [1.397, 6.26, 10.163], [0.407, 1.832, 6.824], [3.043, 1.366, 8.542], [9.001, 9.326, 8.673], [4.945, 4.82, 6.443], [0.233, 7.231, 5.774], [7.741, 6.844, 12.705], [9.237, 6.753, 6.213], [3.605, 7.574, 10.19], [8.638, 3.799, 6.498], [2.546, 6.866, 9.198], [3.883, 5.871, 7.018], [1.753, 7.31, 6.3], [0.872, 6.67, 11.637], [7.994, 2.996, 11.649], [5.529, 10.528, 12.924], [9.83, 2.774, 5.997], [2.514, 5.866, 6.123], [5.71, 3.415, 8.471], [1.857, 2.106, 10.895], [3.971, 10.635, 12.446], [7.04, 8.724, 6.297], [8.337, 4.154, 12.717], [2.976, 9.349, 12.793], [8.46, 1.379, 8.478], [5.446, 3.899, 9.978], [0.799, 0.322, 12.414], [4.424, 7.41, 7.043], [8.859, 5.674, 13.004], [5.634, 8.903, 5.492], [4.806, 6.791, 10.97], [1.665, 1.7, 12.448], [9.16, 6.843, 7.836], [8.917, 5.226, 5.785], [3.246, 1.777, 10.1], [8.154, 7.381, 10.192], [3.354, 1.25, 6.974], [6.888, 8.104, 7.818], [0.769, 8.298, 11.66], [7.098, 3.296, 6.201], [4.581, 2.198, 6.462], [8.854, 0.055, 7.628], [7.904, 10.248, 14.223], [7.722, 1.567, 12.376], [1.863, 7.658, 7.92], [6.708, 4.419, 15.068], [5.862, 7.968, 11.185], [7.163, 0.118, 12.8], [8.114, 7.74, 5.55], [8.168, 1.478, 25.312], [5.851, 1.594, 19.856], [7.041, 5.007, 21.684], [5.359, 1.475, 25.362], [8.168, 4.98, 25.31], [4.586, 1.117, 18.119], [0.429, 3.226, 23.551], [2.924, 8.476, 25.313], [0.91, 10.11, 20.625], [9.57, 5.002, 21.485], [8.452, 6.768, 21.224], [9.463, 10.224, 24.939], [9.409, 5.878, 14.483], [3.145, 3.234, 21.248], [2.919, 1.482, 25.308], [1.888, 3.327, 19.597], [6.796, 1.477, 23.839], [0.361, 7.332, 16.338], [2.96, 6.726, 23.354], [7.377, 2.61, 17.032], [8.174, 8.478, 25.313], [1.181, 4.771, 15.179], [-0.611, 6.722, 19.723], [2.916, 4.98, 25.314], [5.358, 4.976, 25.364], [2.954, 3.233, 23.353], [5.786, 5.013, 20.04], [4.213, 6.727, 24.939], [5.828, 8.33, 19.987], [1.547, 4.978, 23.837], [8.456, 3.253, 21.243], [0.484, 4.974, 19.979], [3.241, 6.744, 21.231], [5.679, 3.227, 23.55], [9.466, 6.727, 24.935], [9.499, 3.488, 15.793], [9.547, 8.598, 21.118], [7.004, 1.551, 21.628], [-0.666, 3.274, 19.692], [8.205, 3.226, 23.356], [3.098, 2.643, 18.049], [0.335, 1.471, 19.959], [6.796, 4.977, 23.839], [2.856, 10.184, 21.283], [8.208, 10.225, 23.355], [0.109, 4.977, 25.36], [9.208, 9.376, 16.467], [8.363, 10.372, 21.105], [0.108, 1.476, 25.366], [5.365, 8.478, 25.365], [5.682, 10.226, 23.547], [4.208, 3.227, 24.937], [7.092, 6.692, 19.725], [3.866, 5.888, 15.224], [5.684, 6.728, 23.552], [4.216, 10.225, 24.937], [0.432, 10.227, 23.551], [2.958, 10.224, 23.356], [6.652, 10.242, 19.807], [8.208, 6.728, 23.353], [2.13, 0.972, 18.623], [1.551, 8.478, 23.839], [1.545, 1.477, 23.84], [1.822, 1.606, 21.676], [1.808, 4.906, 21.638], [0.435, 6.729, 23.545], [7.018, 3.301, 19.731], [9.459, 3.226, 24.939], [0.451, 5.058, 17.766], [6.8, 8.477, 23.84], [0.115, 8.475, 25.362], [4.59, 6.663, 19.71], [4.355, 8.629, 21.331], [4.471, 3.303, 19.525], [9.575, 1.541, 21.63], [4.238, 1.25, 21.027], [1.794, 6.71, 19.78], [9.588, 9.996, 14.976], [8.526, 5.656, 16.996], [-0.216, 5.778, 16.292], [7.103, 8.446, 21.665], [0.374, 8.836, 18.406], [7.298, 4.265, 16.644], [3.286, 4.044, 13.275], [0.574, 3.072, 15.206], [1.659, 2.484, 16.445], [4.443, 6.289, 12.458], [4.352, 4.917, 21.504], [3.119, 4.909, 17.724], [4.284, 3.237, 16.316], [2.899, 9.69, 16.452], [3.537, 9.982, 17.983], [4.304, 4.869, 16.614], [-0.215, 1.064, 15.216], [0.452, 8.996, 14.142], [9.248, 0.439, 19.42], [5.847, 5.034, 17.63], [1.855, 8.285, 21.745], [2.75, 9.106, 19.383], [9.991, 5.914, 11.863], [3.296, 5.587, 13.562], [5.019, 8.975, 18.13], [0.627, 8.283, 19.95]]}, "run_times": ["melt and quench of 2 cells with the learned potential PET-MAD, 64 runs (175 atoms): 3,344 to 6,126 s each on 4 vCPUs (AMD EPYC, Intel Xeon).", "r²SCAN relaxation, 128 runs (175 atoms): 108 to 1,922 s each on 16 vCPUs (AMD EPYC, Intel Xeon).", "HSE06 single point, 3 runs (175 atoms): 608 to 1,364 s each on 16 vCPUs (AMD EPYC, Intel Xeon)."]}